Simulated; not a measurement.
{"formula": "Pd4Au3Ga", "space_group": "I4/mmm", "property": "Mössbauer parameters", "of": {"nucleus": "197Au"}, "method": {"name": "r²SCAN", "program": "dft", "known_error": "Those of linear gold(I) were 11 to 38% too small, and those of square-planar gold(III) up to 1.9 mm/s off, most of all where the measured one is near zero."}, "notes": ["Spin–orbit coupling is left out, which can move the gradients at and beside Au. In our tests it moved some heavy elements' by next to nothing, and Bi's in Bi₂Se₃ by over half."], "structure": {"cell": {"a": 4.171, "c": 14.504}, "sites": [["Pd", "8g", 0, 0.5, 0.1184], ["Au", "2a", 0, 0, 0], ["Au", "4e", 0, 0, 0.2492], ["Ga", "2b", 0, 0, 0.5]], "relaxed_in": "r²SCAN", "starting_structure": "a calculated one from the Alexandria database"}, "values": {"sites": {"Au1": {"isomer_shift_mm_per_s": null, "quadrupole_splitting_mm_per_s": -0.85, "Vzz_1e21_V_per_m2": -7.97, "asymmetry": 0, "Vzz_axis": "along c"}, "Au2": {"isomer_shift_mm_per_s": null, "quadrupole_splitting_mm_per_s": 0.18, "Vzz_1e21_V_per_m2": 1.71, "asymmetry": 0, "Vzz_axis": "along c"}}}, "ground_state": {"method": "r²SCAN", "program": "dft", "energy_above_hull_meV_per_atom": 15, "magnetic_order": "none"}, "notes_on_the_results": {"notes": ["The parameters are for atoms at rest. Velocities are for the γ ray of 77.3 keV. The splitting has the sign of eQVzz, for the ground level's tabulated quadrupole moment Q of +547 mb (Stone, IAEA, INDC(NDS)-0833, 2021). A site's number counts its element's sites in the structure's order.", "At Au1 the isomer shift comes out as +1.45 mm/s.", "At Au2 the isomer shift comes out as +0.38 mm/s.", "By Löwdin's projections in the DFT code, Au1's d orbitals hold 9.66 electrons, and dxy + dx²−y² − (dxz + dyz)/2 − dz² is −0.04, with z along the axis of Vzz; Au2's d orbitals hold 9.75 electrons, and dxy + dx²−y² − (dxz + dyz)/2 − dz² is +0.01, with z along the axis of Vzz. These counts move charge from anions to cations, so they compare only between sites with like neighbours, and to about 0.03 electron. A positive imbalance makes Vzz more positive, but uneven p orbitals, which aren't counted, often outweigh it.", "The isomer shift is against a source in Pt, from the density at the nucleus by a straight line that is fitted to the measured shifts of 12 sites. It misses those by nearly a fifth of their range, so the shift isn't given as a value."]}, "run_times": {"this_property": ["r²SCAN single point with electric field gradients (8 atoms, 3,087 k-points): 30 s on 4 vCPUs (Intel Xeon).", "r²SCAN single point with electric field gradients on a coarser k-mesh as a check (8 atoms, 1,728 k-points): 76 s on 4 vCPUs (Intel Xeon).", "r²SCAN single point (8 atoms, 800 k-points): 12 s on 4 vCPUs (AMD EPYC).", "Together these used 7.9 vCPU-minutes."]}}